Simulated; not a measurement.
{"formula": "C13H9NO4", "space_group": "P-1", "property": "Bader charges", "method": {"name": "r²SCAN+rVV10, with Bader's analysis of the density", "program": "our DFT code", "known_error": "In our tests on over 100 crystals, our DFT code's and VASP's mean charges of an element differed by 0.01 e in the median, and by about 0.3 e at most, in perchlorates, where our DFT code's match a calculation with all the electrons."}, "notes": ["Sites are numbered by element in the order of the structure's list, and are given only where an element's atoms differ by 0.05 e or more.", "A Bader charge is not an oxidation state: in a salt it's usually smaller, and in an alloy it also counts how the atoms share the space.", "Our own script averages the atoms' charges, and gives any maximum of the density on a bond between two like atoms of a non-metal or metalloid to those atoms."], "caution": "The crystal's structure or ground state is in some doubt; see the notes after the results.", "values": {"mean_charges_e": {"C": 0.18, "H": 0.08, "O": -0.84, "N": 0.27}, "charges_of_unlike_sites_e": {"C1": -0.01, "C2": 0.01, "C3": 0.42, "C4": 0.02, "C5": 0.57, "C6": -0.02, "C7": 0.01, "C8": 0.03, "C9": 0.87, "C10": 0.08, "C11": 0.42, "C12": -0.01, "C13": -0.01, "H1": 0.07, "H2": 0.06, "H3": 0.1, "H4": 0.09, "H5": 0.05, "H6": 0.16, "H7": 0.09, "H8": 0.06, "H9": 0.07, "O1": -1.17, "O2": -1.15, "O3": -0.52, "O4": -0.53}, "mean_basin_volumes_Å3": {"C": 9.6, "H": 6.1, "O": 15.0, "N": 6.9}}, "structure": {"cell": {"a": 6.867, "b": 8.591, "c": 9.353, "alpha": 68.68, "beta": 79.23, "gamma": 75.98}, "sites": [["C", "2i", 0.0145, 0.3533, 0.2248], ["C", "2i", 0.0164, 0.7728, 0.4527], ["C", "2i", 0.0303, 0.8393, 0.2908], ["C", "2i", 0.1354, 0.3237, 0.4618], ["C", "2i", 0.1355, 0.7384, 0.6934], ["C", "2i", 0.1493, 0.3841, 0.3017], ["C", "2i", 0.1544, 0.8053, 0.5283], ["C", "2i", 0.1708, 0.9369, 0.2049], ["C", "2i", 0.2356, 0.29, 0.7041], ["C", "2i", 0.2613, 0.3551, 0.5482], ["C", "2i", 0.2691, 0.6997, 0.9227], ["C", "2i", 0.2998, 0.9035, 0.4405], ["C", "2i", 0.3056, 0.9685, 0.2821], ["H", "2i", 0.0327, 0.3964, 0.1001], ["H", "2i", 0.1244, 0.7439, 0.9813], ["H", "2i", 0.1755, 0.9899, 0.0803], ["H", "2i", 0.2665, 0.4553, 0.2371], ["H", "2i", 0.2995, 0.5609, 0.9561], ["H", "2i", 0.3758, 0.4314, 0.4919], ["H", "2i", 0.3904, 0.74, 0.952], ["H", "2i", 0.4046, 0.9271, 0.4996], ["H", "2i", 0.4151, 0.0467, 0.2144], ["O", "2i", 0.1007, 0.1903, 0.7882], ["O", "2i", 0.2696, 0.7739, 0.7587], ["O", "2i", 0.3158, 0.2562, 0.9403], ["O", "2i", 0.4779, 0.4129, 0.7356], ["N", "2i", 0.35, 0.3214, 0.7982]], "relaxed_in": "r²SCAN+rVV10", "starting_structure": "a measured one from the Crystallography Open Database"}, "ground_state": {"method": "r²SCAN+rVV10", "program": "our DFT code", "energy_above_hull_meV_per_atom": 372, "magnetic_order": "none"}, "notes_on_the_results": {"notes": ["The remaining notes are on the crystal's structure and ground state.", "Its volume ends 7% smaller than in the measured structure from which it began. The calculation leaves out thermal and zero-point expansion.", "In our tests on crystals of molecules, so narrow a gap in r²SCAN+rVV10 was typically 25 to 40% narrower than HSE06's, which may itself be too narrow."]}, "run_times": {"this_property": ["Our DFT code, r²SCAN+rVV10 single point with Bader charges (54 atoms, 90 k-points): 60 s on 16 vCPUs (Intel Xeon)."]}}